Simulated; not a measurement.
{"formula": "Rb2SnCl6", "space_group": "Fm-3m", "property": "Seebeck coefficient against doping and temperature", "of": {"carriers": "electrons"}, "method": {"name": "Boltzmann equation at a constant relaxation time, on r²SCAN's bands with spin–orbit coupling and without rVV10", "program": "The DFT code and BoltzTraP2 26.3.1", "known_error": "In our only tests with gaps over 1 eV in r²SCAN, on three oxides and TiCoSb, whose gaps reach 2.2 eV, it fell short of all 14 measured coefficients, typically by a third."}, "notes": ["BoltzTraP2 interpolated the bands from 57 k-points that symmetry leaves distinct, and misses further points near the edges by about 1 meV.", "Each mass is that of one parabolic band with as many electrons and the same conductivity or Seebeck coefficient.", "While one sign of carrier conducts, the coefficient depends on how the relaxation time changes with energy, and not on its length. The second set of values has scattering in proportion to the density of states, which in doped crystals missed measurements by more, nearly always falling short, and sometimes had the wrong sign.", "The highest power factor is sought among the dopings of 10¹⁷ to 10²¹ per cm³ that give the coefficient the carriers' own sign, and leave the Fermi level within 0.5 eV of the gap.", "Doping only moves the Fermi level in the static crystal's bands, which is crude at 10²¹ per cm³. Phonon drag and polarons are left out, and whether the crystal can be so doped or so heated isn't calculated.", "The remaining notes are on the crystal's structure and ground state.", "The gap of a halide in r²SCAN+rVV10 is typically 25 to 35% too narrow, by our tests."], "caution": "Some of these results are doubtful; see the notes after them.", "values": {"net_doping_per_cm3": [1e+18, 1e+19, 1e+20, 1e+21], "seebeck_coefficient_microvolt_per_K": {"300 K": [-402, -212, -69, null], "600 K": [-493, -298, -125, null], "900 K": [-548, -351, -168, null]}, "seebeck_coefficient_with_scattering_by_density_of_states_microvolt_per_K": {"300 K": [-350, -166, -40, null], "600 K": [-440, -246, -81, null], "900 K": [-491, -295, -116, null]}, "conductivity_over_relaxation_time_1e18_per_ohm_m_s": {"300 K": [0.055, 0.55, 5.0, null], "600 K": [0.052, 0.52, 4.8, null], "900 K": [0.049, 0.49, 4.6, null]}, "fermi_level_above_the_conduction_band_bottom_eV": {"300 K": [-0.06, 0.01, 0.15, null], "600 K": [-0.17, -0.04, 0.13, null], "900 K": [-0.3, -0.12, 0.1, null]}, "conductivity_mass_in_electron_masses": {"300 K": [0.51, 0.51, 0.56, null], "600 K": [0.54, 0.54, 0.58, null], "900 K": [0.58, 0.58, 0.61, null]}, "seebeck_mass_in_electron_masses": {"300 K": [0.49, 0.49, 0.51, null], "600 K": [0.5, 0.5, 0.51, null], "900 K": [0.51, 0.51, 0.52, null]}, "highest_power_factor_over_relaxation_time_1e10_W_per_m_K2_s": {"300 K": 2.8, "600 K": 7.6, "900 K": 13}, "doping_at_that_power_factor_per_cm3": {"300 K": 3e+19, "600 K": 8e+19, "900 K": 1e+20}, "seebeck_coefficient_at_that_power_factor_microvolt_per_K": {"300 K": -137, "600 K": -137, "900 K": -144}, "gap_of_these_bands_eV": 2.94}, "structure": {"cell": {"a": 10.018}, "sites": [["Rb", "8c", 0.25, 0.25, 0.25], ["Sn", "4a", 0, 0, 0], ["Cl", "24e", 0.2438, 0, 0]], "relaxed_in": "r²SCAN+rVV10", "starting_structure": "a measured one from the Crystallography Open Database"}, "ground_state": {"method": "r²SCAN+rVV10", "program": "dft", "energy_above_hull_meV_per_atom": 0, "magnetic_order": "none"}, "notes_on_the_results": {"notes": ["The bands have a gap of 2.94 eV, against a gap of 2.96 eV without spin–orbit coupling.", "Within 0.3 eV of their bottom, the conduction bands have minima at Γ (one valley).", "A null Seebeck coefficient at one doping is where the Fermi level would lie over 0.5 eV beyond the gap, which wasn't calculated."]}, "run_times": {"this_property": ["r²SCAN single point, 2 runs (9 atoms): 7 s (6×6×6 k-mesh) and 8 s (4×4×4 k-mesh) on 4 vCPUs (AMD EPYC).", "r²SCAN single point with band energies, 2 runs (9 atoms, 4×4×4 k-mesh): 6 s (bands at 2 k-points) and 9 s (bands at 20 k-points) on 4 vCPUs (AMD EPYC).", "r²SCAN+SOC single point with band energies, 2 runs (9 atoms, 4×4×4 k-mesh): 9 s (bands at 16 k-points) and 15 s (bands at 62 k-points) on 16 vCPUs (AMD EPYC).", "r²SCAN+SOC single point with band energies (9 atoms, 4×4×4 k-mesh, bands at 7 k-points): 13 s on 4 vCPUs (AMD EPYC).", "BoltzTraP2, band interpolation and Boltzmann transport (9 atoms, 12 bands, 57 irreducible k-points): 5 s on 4 vCPUs (AMD EPYC).", "BoltzTraP2, band interpolation and search for valleys (9 atoms, 12 bands, 57 irreducible k-points): 2 s on 4 vCPUs (AMD EPYC).", "Together these used 9.7 vCPU-minutes."]}}